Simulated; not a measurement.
{"formula": "LaAuGa3", "space_group": "I-4m2", "property": "electric field gradients and quadrupole couplings", "method": {"name": "r²SCAN", "program": "dft", "known_error": "These runs use's own PAW data, which differ from the ground state's."}, "notes": ["The gradients are for atoms at rest. Vzz is the tensor's principal value of largest size. A coupling is the size of eQVzz/h, for the isotope's tabulated quadrupole moment Q (Stone, IAEA, INDC(NDS)-0833, 2021). A site's number counts its element's sites in the structure's order.", "Spin–orbit coupling is left out, which can move the gradients at and beside Au. In our tests it moved some heavy elements' by next to nothing, and Bi's in Bi₂Se₃ by over half."], "caution": "Some of these results are doubtful; see the notes after them.", "structure": {"cell": {"a": 4.342, "c": 10.769}, "sites": [["La", "2a", 0, 0, 0], ["Au", "2c", 0, 0.5, 0.25], ["Ga", "2d", 0, 0.5, 0.75], ["Ga", "4e", 0, 0, 0.3845]], "relaxed_in": "r²SCAN", "starting_structure": "a guess, made by putting other elements into another crystal's structure, and relaxing or resizing it with learned potentials"}, "values": {"sites": {"La": {"Vzz_1e21_V_per_m2": 2.4, "asymmetry": 0.0, "isotope": "139La", "quadrupole_coupling_size_MHz": 11.9, "highest_NQR_line_MHz": 2.56}, "Au": {"Vzz_1e21_V_per_m2": -18.2, "asymmetry": 0.0, "Vzz_axis": "along c", "isotope": "197Au", "quadrupole_coupling_size_MHz": 240, "highest_NQR_line_MHz": 120}, "Ga1": {"Vzz_1e21_V_per_m2": -6.66, "asymmetry": 0.0, "isotope": "69Ga", "quadrupole_coupling_size_MHz": 27.6, "highest_NQR_line_MHz": 13.8}, "Ga2": {"Vzz_1e21_V_per_m2": -1.75, "asymmetry": 0.92, "isotope": "69Ga", "quadrupole_coupling_size_MHz": 7.25, "highest_NQR_line_MHz": 4.11}}}, "ground_state": {"method": "r²SCAN", "program": "dft", "energy_above_hull_meV_per_atom": 27, "magnetic_order": "none"}, "notes_on_the_results": {"notes": ["By Löwdin's projections in the DFT code, Au's d orbitals hold 9.56 electrons, and dxy + dx²−y² − (dxz + dyz)/2 − dz² is +0.02, with z along the axis of Vzz. These counts move charge from anions to cations, so they compare only between sites with like neighbours, and to about 0.03 electron. A positive imbalance makes Vzz more positive, but uneven p orbitals, which aren't counted, often outweigh it.", "The gradient at Au is less sure than the known error says. Those of linear gold(I) were 11 to 38% too small, and those of square-planar gold(III) up to 1.9 mm/s off, most of all where the measured one is near zero.", "At La, Ga1 and Ga2, a coarser mesh of k-points may change the gradient by up to a quarter, or by 0.04 × 10²¹ V/m² where it is small.", "Where the asymmetry is near 1, Vzz's sign and axis say little.", "The remaining notes are on the crystal's structure and ground state.", "The crystal lies 27 meV per atom above another structure of this formula, one built by analogy with a form of PrAuGa₃, in space group I4mm."]}, "run_times": {"this_property": ["r²SCAN single point with electric field gradients (5 atoms, 4,000 k-points): 58 s on 4 vCPUs (Intel Xeon).", "r²SCAN single point with electric field gradients on a coarser k-mesh as a check (5 atoms, 1,944 k-points): 16 s on 4 vCPUs (Intel Xeon).", "r²SCAN single point (5 atoms, 864 k-points): 25 s on 4 vCPUs (Intel Xeon).", "Together these used 6.6 vCPU-minutes."]}}